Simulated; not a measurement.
{"formula": "Li2Pb2US6", "space_group": "C2/m", "property": "orbital make-up of the electronic states", "method": {"name": "r²SCAN+rVV10, with Löwdin's projections of the states", "program": "our DFT code", "known_error": "In our tests on 61 crystals, our DFT code and VASP agreed within 0.05 eV on a centre and 1 point on a share nine times in ten, but another choice of orbitals often changes a share by 10 to 60% of itself, and typically moves a centre by 0.1 eV, or by 0.3 for an early metal's d and 0.7 for a metal's p."}, "notes": ["Our DFT code projects the states on free atoms' orbitals, made orthogonal by Löwdin's method, and our own script averages over energy, so counts and shares are approximate.", "A shell's centre is the mean energy of the middle 80% of its filled states, over all its element's atoms, and its marks are the means around their 10% and 90% points. Its count includes its share of the bonds, so a formally empty shell has one too.", "Energies are from the valence-band top, and states are counted down to −12 eV, or −17 for Pb 6s, Pb 6p, U 6d and S 3p. A shell may have gaps between its marks, so its centre is a mean and needn't be a level. Weight in a distant band can pull a mark far out, and the centre too.", "In reality the 5f states of U are much changed by spin–orbit coupling and by correlation, which are left out, so their figures are only a rough guide.", "The shares of the highest filled and the lowest empty state are means over any states that are degenerate with them. Those within 0.3 eV can differ, since a flatter band nearby can outweigh that state.", "The rest of the states lies in shells that aren't named, such as most elements' outer s, or in no orbital, as between the atoms. Most metals' empty p shells aren't projected on, so their neighbours' counts and shares take in part of that weight.", "The d shell of U is wide enough to take in part of the neighbours' states, so its weight in the filled states can be too high.", "These states are calculated without spin–orbit coupling, which would split Pb 6p.", "The remaining notes are on the crystal's structure and ground state.", "Without spin–orbit coupling, the gap in r²SCAN+rVV10 of a compound of Pb, Bi or Po can be far wider than the real one, as it is in PbTe and Bi₂Te₃.", "With spin–orbit coupling a gap in r²SCAN+rVV10 is usually too narrow, so it needn't be nearer the real one than the gap without."], "values": {"filled_shells": {"Pb 6s": {"electrons_per_atom": 1.9, "centre_eV": -6.21, "lower_mark_eV": -9.1, "upper_mark_eV": -0.6}, "Pb 6p": {"electrons_per_atom": 1.5, "centre_eV": null, "lower_mark_eV": null, "upper_mark_eV": -1.3}, "U 6d": {"electrons_per_atom": 2.9, "centre_eV": null, "lower_mark_eV": null, "upper_mark_eV": -1.1}, "U 5f": {"electrons_per_atom": 2.8, "centre_eV": -1.13, "lower_mark_eV": -2.6, "upper_mark_eV": -0.3}, "S 3p": {"electrons_per_atom": 4.6, "centre_eV": -1.84, "lower_mark_eV": -3.6, "upper_mark_eV": -0.6}}, "shares_within_0.3_eV_of_the_valence_band_top_percent": {"S 3p": 56, "U 5f": 21, "Pb 6s": 16, "U 6d": 3, "Pb 6p": 2, "the rest": 2}, "shares_within_0.3_eV_of_the_conduction_band_bottom_percent": {"U 5f": 98, "S 3p": 1, "Pb 6p": 1, "the rest": 1}, "shares_of_the_highest_filled_state_percent": {"S 3p": 54, "U 5f": 27, "Pb 6s": 17, "the rest": 2}, "shares_of_the_lowest_empty_state_percent": {"U 5f": 98, "Pb 6p": 1, "the rest": 1}}, "structure": {"cell": {"a": 7.223, "b": 12.135, "c": 6.373, "beta": 107.47}, "sites": [["Li", "4g", 0, 0.1388, 0], ["Pb", "4h", 0, 0.3299, 0.5], ["U", "2c", 0, 0, 0.5], ["S", "4i", 0.2163, 0, 0.2546], ["S", "8j", 0.2109, 0.1516, 0.7441]], "relaxed_in": "r²SCAN+rVV10", "starting_structure": "a calculated one from the Alexandria database"}, "ground_state": {"method": "r²SCAN+rVV10", "program": "our DFT code", "energy_above_hull_meV_per_atom": 60, "magnetic_order": "none"}, "notes_on_the_results": {"notes": ["Part of Pb 6p lies far down, among the s bands, which pull its lower mark down to −11.6 eV, and can pull its centre too, which comes out at −3.83 eV, so neither is given as a value.", "Part of U 6d lies far down, among the s bands, which pull its lower mark down to −11.9 eV, and can pull its centre too, which comes out at −4.60 eV, so neither is given as a value."]}, "run_times": {"this_property": ["Our DFT code, r²SCAN+rVV10 single point with density of states (11 atoms, 100 k-points, 900-point k-mesh for the density of states): 56 s on 16 vCPUs (Intel Xeon)."]}}